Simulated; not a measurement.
{"formula": "Na", "space_group": "Im-3m", "property": "sound speeds, the Debye temperature, and rough estimates of the thermal conductivity", "method": {"name": "Christoffel's equation for sound, starting from the crystal as relaxed in vdW-DF2", "program": "VASP 6.6.1", "run_in": "vdW-DF2", "by_quantity": ["Debye temperature, longitudinal speed of sound, transverse speed of sound: vdW-DF2, from the elastic constants"], "in_general": "The elastic constants, from strained cells in the ground state's own method, give the speeds and the Debye temperature. Cahill's model gives the conductivity of a glass, and Slack's formula a rough one for the crystal, with no scattering calculated and the anharmonicity guessed from Poisson's ratio. In our test on 51 measured crystals, with r²SCAN's elastic constants, Slack's was typically off by a factor of 2.6, either way. The ground state's own program gives the stresses. Our own scripts fit the elastic constants to them, and apply the published formulas."}, "values": {"longitudinal_sound_speed_of_a_polycrystal_in_km/s": 3.3, "shear_sound_speed_of_a_polycrystal_in_km/s": 1.57, "Debye_mean_of_the_sound_speeds_in_km/s": 1.61, "highest_sound_speed_in_any_direction_in_km/s": 3.9, "lowest_sound_speed_in_any_direction_in_km/s": 0.77, "acoustic_impedance_of_a_polycrystal_in_MRayl": 3.5, "Debye_temperature_from_the_elastic_constants_in_K": 146, "least_lattice_thermal_conductivity_at_300_K_by_Cahill's_model_in_W/(m_K)": 0.32, "lattice_thermal_conductivity_at_300_K_by_Slack's_formula_in_W/(m_K)": null}, "structure": {"cell": {"a": 4.14}, "sites": [["Na", "2a", 0, 0, 0]], "relaxed_in": "vdW-DF2", "starting_structure": "a measured one from the Crystallography Open Database"}, "notes_on_the_results": {"notes": ["Sound, from the elastic constants by VASP's vdW-DF2: in a polycrystal 3.30 km/s lengthwise and 1.57 in shear, from a bulk modulus of 8.2 GPa, a shear modulus of 2.6 GPa and a density of 1.08 g/cm³. Its acoustic impedance is 3.5 MRayl.", "The three waves' speeds in km/s are 2.89, 2.38 and 2.38 along a. Over all directions they range from 0.77 to 3.90.", "Debye temperature: 146 K, from a mean speed of 1.61 km/s, which is over the single crystal's directions and weights the slowest waves most.", "Cahill's model gives 0.32 W/(m K) at 300 K for the conductivity that its lattice would have as a glass, which is roughly the least that it could have.", "In vdW-DF2 it is a metal, whose electrons carry and scatter heat, so Slack's estimate is left out."]}, "run_times": {"this_calculation": ["The learned potential PET-OMat, finite-difference Hessian to precondition DFT's relaxation, 2 runs (1 atom): 1 s each on 4 vCPUs (Intel Xeon).", "VASP, vdW-DF2 relaxation in a fixed cell for the elastic constants, 2 runs (1 atom, 23×23×23 k-mesh, 1 step): 35 to 50 s each on 16 vCPUs (AMD EPYC).", "Together these used 23 vCPU-minutes."]}}